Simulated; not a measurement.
{"material": "amorphous Si₂₇Sb₈As₇Se₅₈", "nominal_atomic_percent": {"As": 7.0, "Sb": 8.0, "Se": 58.0, "Si": 27.0}, "how_its_cells_were_made": "A learned potential (a NEP) cooled 6 melts of about 100 atoms (starting temperature 1200 K) at 0.7 K/ps, under 0.3 GPa, and another, PET-MAD, annealed them. VASP, in r²SCAN+rVV10 without spin, then relaxed each glass's atoms and volume at 0 K. The melts were cooled under a load, which was chosen to bring six trial glasses near their measured densities. So fast a quench leaves more disorder than a real glass has, and the composition may really crystallise or unmix.", "cell": "Number 5 of 6. One cell's values scatter about the glass's.", "atoms_in_the_cell": {"As": 7, "Sb": 7, "Se": 58, "Si": 27}, "structure": {"method": "A learned potential's quench, last relaxed in r²SCAN+rVV10 by our DFT code.", "cubic_cell_side_angstrom": 14.503, "positions_angstrom": {"As": [[1.08, 4.8, 2.04], [11.46, 0.63, 2.99], [13.11, 7.56, 9.46], [12.17, 2.75, 1.84], [14.12, 6.67, 2.7], [3.09, 7.58, 0.47], [0.17, 9.32, 10.05]], "Sb": [[10.06, 4.2, 2.57], [10.47, 7.06, 1.98], [1.53, 8.53, 2.58], [12.84, 7.19, 0.4], [5.59, 3.42, 0.04], [12.42, 7.74, 6.8], [14.06, 3.28, 3.63]], "Se": [[14.05, 9.57, 6.06], [0.86, 0.58, 10.84], [13.29, 3.49, 9.5], [6.01, 13.0, 6.55], [0.73, 1.14, 2.73], [9.84, 13.68, 6.19], [4.27, 13.82, 12.57], [6.88, 2.12, 12.7], [4.35, 5.19, 13.07], [2.6, 7.31, 4.59], [9.16, 7.0, 14.27], [6.32, 0.05, 9.79], [4.94, 10.48, 3.51], [8.11, 1.86, 4.6], [5.6, 5.81, 8.89], [13.72, 14.38, 6.0], [0.97, 7.58, 12.89], [1.98, 5.88, 9.47], [7.79, 5.26, 5.69], [4.74, 4.42, 3.53], [9.1, 3.4, 0.28], [9.26, 6.93, 8.42], [5.35, 2.62, 7.03], [3.87, 11.88, 9.42], [11.38, 13.38, 0.27], [13.31, 10.47, 14.34], [6.45, 9.42, 8.19], [2.96, 9.22, 7.29], [9.73, 4.62, 11.35], [0.59, 13.64, 14.11], [12.4, 4.89, 13.82], [9.34, 14.01, 12.0], [4.39, 0.93, 3.98], [4.01, 8.43, 10.94], [12.55, 1.62, 12.67], [13.84, 5.59, 6.77], [3.73, 2.54, 10.6], [3.81, 9.85, 14.43], [0.54, 12.2, 8.37], [8.4, 10.68, 4.93], [11.55, 8.05, 11.2], [8.39, 3.1, 8.41], [9.87, 10.4, 12.92], [11.51, 0.64, 8.95], [2.12, 3.75, 5.71], [7.5, 10.15, 1.13], [0.87, 4.07, 12.57], [7.41, 13.41, 2.99], [3.37, 2.05, 14.44], [11.13, 2.93, 6.04], [7.72, 7.76, 11.42], [5.27, 7.18, 1.67], [9.68, 11.73, 9.37], [13.87, 12.23, 3.0], [12.68, 12.47, 11.31], [6.69, 11.14, 11.79], [2.48, 12.4, 4.97], [2.84, 0.4, 7.36]], "Si": [[0.89, 10.0, 7.88], [7.08, 11.14, 3.12], [10.12, 5.05, 13.58], [10.74, 13.62, 10.2], [8.9, 3.31, 6.2], [2.56, 5.15, 3.91], [13.45, 12.55, 0.8], [9.65, 6.79, 10.67], [7.9, 12.93, 5.16], [14.24, 2.51, 11.38], [3.04, 3.38, 12.62], [7.16, 7.49, 9.2], [5.38, 12.78, 10.87], [6.71, 4.39, 7.52], [13.63, 14.41, 3.72], [5.36, 9.41, 1.52], [1.25, 13.44, 6.56], [5.25, 1.1, 11.52], [13.84, 14.29, 12.32], [11.68, 11.67, 13.3], [4.32, 9.69, 9.06], [10.24, 1.08, 4.95], [4.15, 2.9, 5.11], [4.08, 13.94, 5.67], [8.81, 11.87, 11.47], [14.31, 5.46, 9.03], [1.79, 7.74, 10.87]]}}, "density": {"method": "The volume that VASP's r²SCAN+rVV10 gave after the learned potential's quench.", "known_error": "It was about 4% under the measured density in 32 chalcogenide glasses and films.", "g_per_cm3": 3.66}, "thermal_conductivity": {"method": "Calculated by the harmonic theory of Allen and Feldman, in r²SCAN+rVV10 without spin, by our plane-wave PAW DFT code. That relaxed the cell's atoms again at its volume, to 0.003 eV/Å, and found its force constants by perturbation theory, at 300 eV and Γ. They were interpolated to 4×4×4 wavevectors, with the long-ranged forces of the Born charges. A mode's diffusivity sums its couplings to the others by the heat flux, and we gave that sum's delta function a Gaussian's standard deviation of 0.49 meV, which is four spacings of the lower half of the modes. The modes have Bose–Einstein statistics, and the structure is frozen at every temperature. Anharmonicity, the long free paths of sound waves, any electrons' heat and a film's interfaces are left out.", "known_error": "It usually reads low, and it failed its check on changes. For about 35 chalcogenide glasses and films at room temperature, it gave a median of about 0.75 of the measured value, and 0.6 to 1.15 for eight in ten. Most bulk selenides read about 0.7, as did Ge₂Sb₂Te₅, the best-measured film, while one laboratory's films and two Te-rich glasses mostly read high. It followed the changes among bulk Ge–Ga–Se glasses, but among like tellurides it did worse than assuming none. Other temperatures are unchecked, and many such glasses soften or crystallise below 600 K.", "at_300_k_w_per_m_k": 0.148, "along_x_y_and_z_at_300_k_w_per_m_k": [0.165, 0.163, 0.116], "by_temperature_w_per_m_k": {"100 K": 0.123, "150 K": 0.135, "200 K": 0.141, "250 K": 0.145, "300 K": 0.148, "400 K": 0.151, "500 K": 0.152, "600 K": 0.153}}, "dielectric_response": {"method": "Perturbation theory in r²SCAN+rVV10 by our DFT code, on one shifted k-point, with the ions' part from the harmonic modes at Γ. One soft mode can dominate that part in a cell.", "known_error": "These weren't checked against measurements, and defect levels in a quenched cell's gap can inflate them. In 99 chalcogenide cells the electronic constant was a median 6% above that of a method in VASP, and the static one 9%.", "electronic_dielectric_constant": 5.65, "static_dielectric_constant": 7.52, "mean_born_charges_e": {"As": 0.08, "Sb": 1.18, "Se": -1.21, "Si": 2.28}}, "run_times": ["r²SCAN+rVV10 relaxation, perturbation theory with a field and Allen–Feldman sums in our DFT code (99 atoms): 1,042 s on 16 vCPUs (AMD EPYC)."]}